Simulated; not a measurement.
{"formula": "CeTh2N4", "space_group": "Pbam", "property": "effective masses", "method": {"name": "r²SCAN without spin–orbit coupling or phonons, as the bare bands' conductivity masses, averaged over each edge's carriers at 300 K", "program": "The DFT code and BoltzTraP2 26.3.1"}, "notes": ["A carrier's mass is the harmonic mean over directions.", "The distance to the next band is the least at one k-point, among the states within 0.1 eV of the edge.", "A density-of-states mass gives the effective density of states at 300 K, and can lie under the conductivity mass where a band isn't parabolic.", "In reality an actinide's 5f bands are much changed by spin–orbit coupling and by correlation, which are left out, so the figures for any edge that is made of them are only a rough guide.", "Coordinates of k are in the reciprocal axes of the conventional cell.", "The remaining notes are on the crystal's structure and ground state.", "The gap in r²SCAN is typically 20 to 30% too narrow, by our tests.", "With spin–orbit coupling a gap in r²SCAN is usually too narrow, so it needn't be nearer the real one than the gap without."], "caution": "Some of these results are doubtful; see the notes after them.", "values": {"electron_mass_mₑ": 4.8, "electron_masses_by_direction_mₑ": {"along c": 3.1, "along b": 4.5, "along a": 12}, "electron_density_of_states_mass_mₑ": 3.6, "effective_density_of_conduction_states_at_300_K_per_cm3": 1.7e+20, "conduction_bottom_at": "Γ", "distance_to_the_next_conduction_band_eV": 0.0, "hole_mass_mₑ": 1.6, "hole_masses_by_direction_mₑ": {"along c": 1.2, "along a": 1.6, "along b": 2.4}, "hole_density_of_states_mass_mₑ": 3.6, "effective_density_of_valence_states_at_300_K_per_cm3": 1.7e+20, "valence_top_at": "near k = (0.01, 0.39, 0.5)", "distance_to_the_next_valence_band_eV": 0.0}, "structure": {"cell": {"a": 6.051, "b": 10.517, "c": 3.622}, "sites": [["Ce", "2a", 0, 0, 0], ["Th", "4h", 0.0515, 0.3291, 0.5], ["N", "4g", 0.1751, 0.7956, 0], ["N", "4h", 0.2447, 0.529, 0.5]], "relaxed_in": "r²SCAN", "starting_structure": "a calculated one from the Alexandria database"}, "ground_state": {"method": "r²SCAN", "program": "dft", "energy_above_hull_meV_per_atom": 14, "magnetic_order": "none"}, "notes_on_the_results": {"notes": ["The conduction band may be cerium's 4f, which r²SCAN misplaces."], "on_the_method": {"known_error": "We have no test on bands as narrow as its electrons', whose masses depend strongly on the functional, and whose real carriers often hop as small polarons."}}, "run_times": {"this_property": ["r²SCAN single point with band energies, 2 runs (14 atoms, 48 k-points): 15 s (bands at 1 k-point) and 32 s (bands at 54 k-points) on 4 vCPUs (Intel Xeon).", "r²SCAN single point with band energies, 5 runs (14 atoms, 48 k-points): from 6 s (bands at 101 k-points) to 25 s (bands at 320 k-points) on 16 vCPUs, summing to 73 s.", "BoltzTraP2, band interpolation and Boltzmann transport (14 atoms, 12 bands, 628 irreducible k-points): 21 s on 4 vCPUs (AMD EPYC).", "Together these used 24 vCPU-minutes."]}}